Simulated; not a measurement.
{"formula": "BaPt2P3", "space_group": "P2_1/c", "property": "point defect", "of": {"defect": "Ge on P's site", "site": ["P", "4e", 0.2757, 0.6158, 0.5829]}, "method": {"name": "r²SCAN supercell at one k-point, searched from several starting structures in PBEsol, corrected for its size, and set against HSE06's band edges", "program": "VASP 6.6.1, with our DFT code for the band edges and the permittivity, and pydefect 0.10.1 for the correction", "known_error": "Twenty-four acceptors' levels were 0.26 eV from measured ones on average, and mostly too deep; formation energies were 0.5 eV off for Schottky and Frenkel pairs, nearly all in halides, and a like calculation of neutral oxygen vacancies was 0.8 eV off."}, "notes": ["Only the nearest neighbours are listed, so longer bonds may be left out."], "caution": "Some of these results are doubtful; see the notes after them.", "structure": {"cell": {"a": 8.365, "b": 5.802, "c": 11.7, "beta": 106.78}, "sites": [["Ba", "4e", 0.2403, 0.0861, 0.3521], ["Pt", "2a", 0, 0, 0], ["Pt", "2b", 0.5, 0, 0], ["Pt", "4e", 0.3384, 0.5161, 0.1613], ["P", "4e", 0.0693, 0.1207, 0.5699], ["P", "4e", 0.2757, 0.6158, 0.5829], ["P", "4e", 0.4551, 0.1522, 0.1746]], "relaxed_in": "r²SCAN", "starting_structure": "a calculated one from the Materials Project"}, "values": {"host_band_gap_eV": 0.47, "stable_charges": [1, -1], "further_charges_may_be_stable": true, "transition_levels": [{"charges": "+1/-1", "above_valence_band_eV": 0.3, "below_conduction_band_eV": 0.17}], "formation_energy_with_fermi_level_at_valence_band_top_eV": {"+1": 0.35, "-1": 0.95}, "formation_energy_with_fermi_level_in_mid_gap_eV": 0.58, "growth_for_these_energies": {"favours_the_defect": "most", "chemical_potentials_from_elements_at_0_K_eV": {"Ge": -0.07, "P": -0.72}, "in_equilibrium_with": ["solid PtP₂ from the Materials Project", "solid BaPtGe₃ from the Materials Project", "solid BaPt₂Ge₂ from OQMD"]}}, "ground_state": {"method": "r²SCAN", "program": "our DFT code", "energy_above_hull_meV_per_atom": 0, "magnetic_order": "none"}, "notes_on_the_results": {"notes": ["Charges from +3 to −1 were calculated, in a supercell of 48 atoms whose images lie 10.2 Å apart. There, at one mean-value k-point, away from Γ, VASP relaxed 17 defect structures with PBEsol, and then, with r²SCAN, the best at each charge that the defect held. A relaxation stops, often at its first step in the second functional, once it is predicted to gain under 4 meV more in the first or 8 meV in the second, and that gain is counted. One that runs out of steps may have up to 50 meV left. The size correction (after Kumagai and Oba) uses a static permittivity of 20 to 36 by axis. Of three sites it is on the one that is lowest at a charge of −1, by 0.07 and 0.13 eV in PBEsol. Its other charges were started only there, and on another site its levels may differ.", "Aligned by the mean electrostatic potential, HSE06's valence-band top lies 0.26 eV below r²SCAN's, and its conduction-band bottom 0.04 eV above r²SCAN's, whose gap is 0.17 eV with the supercell's settings. These values leave out spin–orbit coupling, which hardly changes the ground state's gap. Unless it is said below, a deep level stays put while those edges move, so its depth changes by that edge's shift.", "The level (+1/−1) is where those two charges cross, but the charge 0 may be stable between them, since not every starting structure settled in the search for a distortion that traps its electron. The charge of −1 may not be stable at all, since the state at a charge of 0 may lie lower.", "At a charge of −1, it has 1 P at 2.32 Å and 3 Pt at 2.42 to 2.58 Å, where P had 1 P at 2.21 Å and 3 Pt at 2.32 to 2.44 Å. At a charge of +1, it has 1 P at 2.31 Å and 3 Pt at 2.41 to 2.65 Å, where P had 1 P at 2.21 Å and 3 Pt at 2.32 to 2.44 Å. At a charge of +3, it has 1 P at 2.30 Å and 3 Pt at 2.41 to 2.62 Å, where P had 1 P at 2.21 Å and 3 Pt at 2.32 to 2.44 Å.", "Not every starting structure settled in the search for a distortion that traps an electron at a charge of +1, so a lower state at a charge of 0 may have been missed.", "These further numbers aren't settled. States at a charge of +2 and 0 aren't counted, since a carrier might trap itself more deeply. If they are counted, then by r²SCAN's own states, at +3, +2, +1, 0 and −1, (+3/+2) lies 0.22 eV above the valence-band top, (+2/+1) lies 0.23 eV above the valence-band top and the metastable (+1/0) lies 0.16 eV below the conduction-band bottom.", "At a charge of +3, but for the move of the valence-band top to HSE06's, holes are bound hardly more deeply than in the perfect crystal, if at all, and may lie on the host. So that charge isn't counted. Whether a charge more positive than +1 is stable isn't known, since that turns on an energy that this method can't give.", "These numbers aren't settled, and are only for information. With the Fermi level at the valence-band top, the formation energy came out at −0.11 eV at a charge of +3. Counted from the valence-band top, the runs put the level (+3/+1) at 0.23 eV.", "The remaining notes are on the crystal's structure and ground state.", "In r²SCAN, a gap as narrow as this crystal's is often half the real one, or less."]}, "run_times": {"this_property": ["Our DFT code, r²SCAN single point (24 atoms, 18 k-points): 16 s on 4 vCPUs (AMD EPYC).", "Our DFT code, HSE06 single point with band energies, 3 runs (24 atoms, 36 k-points): from 7.2 min (bands at 6 k-points) to 9.8 min (bands at 14 k-points) on 32 vCPUs (AMD EPYC), summing to 27 min.", "Our DFT code, r²SCAN single point with band energies (24 atoms, 36 k-points, bands at 4 k-points): 9 s on 16 vCPUs (AMD EPYC).", "Our DFT code, r²SCAN DFPT Γ-point phonons, permittivity and Born charges with their ground state (24 atoms, 80 k-points, further k-points of its own for the field's response): 12 min on 16 vCPUs (AMD EPYC).", "pydefect, finite-size charge corrections, 19 runs: 2 to 3 s each on 4 vCPUs, summing to 44 s.", "Its runs, timed or not, include those on the perfect crystal, and any on an element, but not those behind its hull of competing phases."]}}